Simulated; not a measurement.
{"material": "NbZn₃ on AlGaAs₂(001)", "family": "metallic compounds on III–V and II–VI semiconductors", "design": {"semiconductor": "AlGaAs2", "face": "(001)", "contact": "NbZn3"}, "name": "NbZn₃ on AlGaAs₂(001)", "semiconductor": "AlGaAs2", "semiconductor_face": "(001)", "contact": "NbZn3", "contact_structure": "relaxed from COD 2310977", "contact_space_group": "Pm-3m", "spin": "none, so any magnetic order is left out", "terminating_element": null, "segregated_element": null, "method": "Periodic cells of alternating semiconductor and contact, each with two interfaces and its own orientation of the contact, which takes the strain. The learned potential PET-MAD chose each cell's endings and arrangement. Our DFT code then relaxed all but the semiconductor's middle in r²SCAN (PAW, 480 eV). A barrier joins r²SCAN's Fermi level to the bulk's HSE06 band edges through the electrostatic potential in that middle, with spin–orbit coupling in the valence edge. It and the interface energy are means of the cell's two interfaces. The interface energy is against the bulk semiconductor and the strained contact, whose strain energy is the learned potential's, at the chemical potentials given, which are in the middle of any range that is left free, and against the pure element for any added atoms. That with no reservoir has each cell at the potentials that favour it least, of those that the two crystals allow with the difference between the two mixed elements held as given. A relaxation has settled once its forces are under 0.12 eV/Å and the next step promises under 0.03 eV, or once they are under 0.35 eV/Å and two steps have gained under 0.03 eV.", "check_against_measurements": {"summary": "This method failed its comparison with measurements on such contacts. Against 47 published barriers of cleanly laid contacts on III–V crystals, nearly all pure metals and two on an antimony-covered face, it was 0.30 eV off (root mean square), and 0.19 eV too low on average. The difference between two contacts on one crystal was 0.22 eV off, which is worse than the 0.17 eV of predicting none, though the difference between two semiconductors under one metal did beat that. These compounds, the ordered alloys and interface energies are unchecked. So these values are this method's, and aren't known to be a real contact's.", "properties": {}}, "notes": ["arsenic's chemical potential is against its layers as r²SCAN relaxed them, which lie much further apart than in grey arsenic", "every interface is clean and at 0 K; the search lets the outer 3 to 4 Å of each crystal mix, which for a reactive metal can take up most or all of the contact, as that may be only 11 Å thick", "the search is short and can miss the lowest arrangement, and the barriers have no image lowering or band bending", "the k-mesh is shifted to leave out the zone's centre, so states at a band's very edge aren't sampled; a negative barrier means that the Fermi level lies in the band, and its size is rough", "VASP supplied the band edges' small steps from the k-mesh to the true extrema, and the spin–orbit shift", "the two mixed elements' chemical potentials differ as the energies of formation of AlAs and GaAs do, or as nearly as the contact allows", "AlGaAs₂ is an ordered crystal, which stands for the alloy with equal parts", "a parent compound's calculated gap is 0.2 to 0.4 eV too narrow, so this crystal's is probably narrower than the real alloy's"], "caution": "Some of these results are doubtful; see the notes after them.", "electron_barrier_eV": 0.82, "hole_barrier_eV": 0.92, "hse06_band_gap_eV": 1.74, "interface_energy_J_per_m2": 1.08, "interface_energy_with_no_reservoir_J_per_m2": 1.34, "values_are": "means over the cells", "cells_without_a_result": 0, "barrier_standard_error_eV": 0.07, "barrier_standard_error_is": "from the 0.14 eV by which such a contact's cells usually scatter", "chemical_potentials_against_the_elements_eV": {"Al": -0.79, "Ga": -0.45, "As": -0.45, "Nb": -0.41, "Zn": -0.14}, "cells": [{"contact_face": "(100)", "contact_strains_percent": [2.9, 2.9], "area_angstrom2": 64.5, "formula": "Al16As36Ga16Nb17Zn44", "electron_barrier_eV": 0.78, "hole_barrier_eV": 0.96, "interface_energy_J_per_m2": 0.81, "rough_electron_barriers_at_the_semiconductors_upper_and_lower_faces_from_the_field_in_its_middle_eV": [0.62, 0.93], "k_mesh": [4, 4, 1], "largest_force_eV_per_angstrom": 0.072, "relaxation_settled": true, "thickest_mixed_layer_angstrom": 0.1, "contact_atoms": 61, "contact_atoms_over_3.6_angstrom_from_the_semiconductors": 44, "structure_from_the_learned_potential": {"lattice_angstrom": [[8.029, 0.0, 0.0], [0.0, 8.029, 0.0], [4.005, -2.014, 38.983]], "species": ["Zn", "Zn", "Nb", "Zn", "Zn", "Nb", "Nb", "Nb", "Zn", "Zn", "Zn", "Zn", "As", "As", "As", "As", "Al", "Al", "Al", "Al", "As", "As", "As", "As", "Ga", "Ga", "Ga", "Ga", "As", "As", "As", "As", "Al", "Al", "Al", "Al", "As", "As", "As", "As", "Ga", "Ga", "Ga", "Ga", "As", "As", "As", "As", "Al", "Al", "Al", "Al", "As", "As", "As", "As", "Ga", "Ga", "Ga", "Ga", "As", "As", "As", "As", "Al", "Al", "Al", "Al", "As", "As", "As", "As", "Ga", "Ga", "Ga", "Ga", "Nb", "As", "As", "As", "As", "Nb", "Nb", "Nb", "Nb", "Zn", "Zn", "Zn", "Zn", "Zn", "Zn", "Zn", "Zn", "Zn", "Zn", "Zn", "Zn", "Zn", "Zn", "Zn", "Zn", "Nb", "Nb", "Nb", "Nb", "Zn", "Zn", "Zn", "Zn", "Zn", "Zn", "Zn", "Zn", "Zn", "Zn", "Zn", "Zn", "Nb", "Nb", "Nb", "Nb", "Zn", "Zn", "Zn", "Zn", "Zn", "Zn", "Zn", "Zn"], "cartesian_positions_angstrom": [[4.022, 6.026, -14.319], [4.022, 2.011, -14.319], [2.012, 4.016, -14.318], [0.007, 6.026, -14.319], [0.007, 2.011, -14.319], [2.012, 8.031, -14.318], [6.027, 4.016, -14.318], [6.027, 8.031, -14.318], [4.02, 0.004, -12.617], [0.005, 4.018, -12.617], [4.02, 4.018, -12.617], [0.005, 0.004, -12.617], [2.013, 4.021, -11.349], [2.013, 8.036, -11.349], [6.028, 8.036, -11.349], [6.028, 4.021, -11.349], [6.022, 6.029, -9.936], [2.008, 2.015, -9.937], [2.008, 6.029, -9.936], [6.022, 2.015, -9.937], [0.0, 2.011, -8.523], [4.015, 6.026, -8.523], [8.029, 6.026, -8.523], [4.015, 2.011, -8.524], [0.002, 8.033, -7.094], [4.017, 4.018, -7.094], [0.002, 4.018, -7.094], [4.017, 8.033, -7.094], [6.024, 0.0, -5.671], [6.024, 4.015, -5.671], [2.01, 0.0, -5.671], [2.01, 4.015, -5.67], [6.022, 6.022, -4.256], [6.022, 2.007, -4.256], [2.007, 6.022, -4.256], [2.007, 2.007, -4.256], [0.0, 6.022, -2.844], [0.0, 2.007, -2.844], [4.015, 6.022, -2.844], [4.015, 2.007, -2.844], [0.0, 0.0, -1.422], [0.0, 4.015, -1.422], [4.015, 0.0, -1.422], [4.015, 4.015, -1.422], [6.022, 0.0, 0.0], [6.022, 4.015, 0.0], [2.007, 0.0, 0.0], [2.007, 4.015, 0.0], [6.022, 6.022, 1.411], [6.022, 2.007, 1.411], [2.007, 6.022, 1.411], [2.007, 2.007, 1.411], [0.0, 6.022, 2.822], [0.0, 2.007, 2.822], [4.015, 6.022, 2.822], [4.015, 2.007, 2.822], [0.0, 0.0, 4.245], [0.0, 4.015, 4.245], [4.015, 0.0, 4.245], [4.015, 4.015, 4.245], [6.023, 0.001, 5.682], [6.023, 4.006, 5.682], [2.007, 0.001, 5.682], [2.007, 4.006, 5.682], [1.939, 6.018, 7.069], [6.082, 6.019, 7.069], [1.99, 2.003, 7.102], [6.03, 2.004, 7.102], [4.01, 6.011, 8.438], [4.011, 1.995, 8.511], [8.025, 1.998, 8.524], [8.026, 6.013, 8.561], [4.019, 4.143, 9.914], [4.02, 7.881, 9.914], [8.029, 3.978, 9.952], [8.031, 0.017, 9.953], [4.012, 1.999, 11.402], [1.966, 4.016, 11.505], [6.063, 4.014, 11.506], [6.064, 8.013, 11.506], [1.969, 8.013, 11.506], [6.046, 6.015, 13.341], [1.979, 6.014, 13.342], [5.97, 1.999, 13.372], [2.053, 2.002, 13.375], [8.029, 0.005, 13.476], [8.028, 3.996, 13.476], [4.014, 7.983, 13.52], [4.015, 4.047, 13.52], [8.024, 2.0, 15.233], [4.011, 6.014, 15.249], [8.025, 6.015, 15.25], [6.017, 8.011, 15.312], [2.009, 8.011, 15.312], [6.017, 4.018, 15.312], [2.01, 4.019, 15.313], [4.01, 2.001, 15.327], [8.024, 8.021, 17.154], [8.025, 4.011, 17.154], [4.01, 8.019, 17.167], [4.01, 4.013, 17.168], [6.017, 6.016, 17.162], [6.024, 2.001, 17.165], [1.999, 6.017, 17.163], [1.993, 2.001, 17.165], [6.02, 8.023, 19.04], [6.02, 4.009, 19.04], [2.005, 8.023, 19.04], [2.005, 4.009, 19.04], [8.024, 6.017, 19.038], [8.024, 2.002, 19.039], [4.01, 6.016, 19.039], [4.009, 2.002, 19.04], [8.025, 8.025, 20.926], [8.025, 4.01, 20.926], [4.01, 8.024, 20.927], [4.01, 4.01, 20.927], [6.016, 6.017, 20.916], [6.016, 2.002, 20.916], [2.0, 6.017, 20.916], [2.001, 2.002, 20.917], [6.02, 8.024, 22.815], [6.02, 4.01, 22.816], [2.006, 8.024, 22.816], [2.006, 4.01, 22.816], [8.025, 6.02, 22.774], [8.025, 2.005, 22.774], [4.01, 6.02, 22.774], [4.01, 2.005, 22.774]]}, "structure_relaxed_in_r2scan": {"lattice_angstrom": [[8.029, 0.0, 0.0], [0.0, 8.029, 0.0], [4.008, -2.017, 39.063]], "species": ["Zn", "Zn", "Nb", "Zn", "Zn", "Nb", "Nb", "Nb", "Zn", "Zn", "Zn", "Zn", "As", "As", "As", "As", "Al", "Al", "Al", "Al", "As", "As", "As", "As", "Ga", "Ga", "Ga", "Ga", "As", "As", "As", "As", "Al", "Al", "Al", "Al", "As", "As", "As", "As", "Ga", "Ga", "Ga", "Ga", "As", "As", "As", "As", "Al", "Al", "Al", "Al", "As", "As", "As", "As", "Ga", "Ga", "Ga", "Ga", "As", "As", "As", "As", "Al", "Al", "Al", "Al", "As", "As", "As", "As", "Ga", "Ga", "Ga", "Ga", "Nb", "As", "As", "As", "As", "Nb", "Nb", "Nb", "Nb", "Zn", "Zn", "Zn", "Zn", "Zn", "Zn", "Zn", "Zn", "Zn", "Zn", "Zn", "Zn", "Zn", "Zn", "Zn", "Zn", "Nb", "Nb", "Nb", "Nb", "Zn", "Zn", "Zn", "Zn", "Zn", "Zn", "Zn", "Zn", "Zn", "Zn", "Zn", "Zn", "Nb", "Nb", "Nb", "Nb", "Zn", "Zn", "Zn", "Zn", "Zn", "Zn", "Zn", "Zn"], "cartesian_positions_angstrom": [[4.019, 6.026, -14.354], [4.019, 2.012, -14.354], [2.014, 4.019, -14.345], [0.004, 6.024, -14.355], [0.004, 2.013, -14.355], [2.008, 8.034, -14.344], [6.023, 4.019, -14.345], [6.029, 8.034, -14.344], [4.018, 0.005, -12.609], [0.004, 4.019, -12.608], [4.018, 4.019, -12.604], [0.004, 0.005, -12.606], [2.01, 4.019, -11.345], [2.011, 8.034, -11.347], [6.025, 8.034, -11.347], [6.026, 4.019, -11.345], [6.024, 6.026, -9.943], [2.009, 2.013, -9.943], [2.009, 6.026, -9.943], [6.024, 2.013, -9.943], [0.002, 2.01, -8.516], [4.016, 6.025, -8.516], [8.031, 6.025, -8.516], [4.016, 2.009, -8.516], [0.001, 8.032, -7.094], [4.016, 4.017, -7.095], [0.001, 4.017, -7.095], [4.016, 8.032, -7.094], [6.023, 0.0, -5.671], [6.023, 4.015, -5.671], [2.008, 0.0, -5.671], [2.009, 4.015, -5.671], [6.022, 6.022, -4.256], [6.022, 2.007, -4.256], [2.007, 6.022, -4.256], [2.007, 2.007, -4.256], [0.0, 6.022, -2.844], [0.0, 2.007, -2.844], [4.015, 6.022, -2.844], [4.015, 2.007, -2.844], [0.0, 0.0, -1.422], [0.0, 4.015, -1.422], [4.015, 0.0, -1.422], [4.015, 4.015, -1.422], [6.022, 0.0, 0.0], [6.022, 4.015, 0.0], [2.007, 0.0, 0.0], [2.007, 4.015, 0.0], [6.022, 6.022, 1.411], [6.022, 2.007, 1.411], [2.007, 6.022, 1.411], [2.007, 2.007, 1.411], [0.0, 6.022, 2.822], [0.0, 2.007, 2.822], [4.015, 6.022, 2.822], [4.015, 2.007, 2.822], [0.0, 0.0, 4.245], [0.0, 4.015, 4.245], [4.015, 0.0, 4.245], [4.015, 4.015, 4.245], [6.02, 0.004, 5.666], [6.02, 4.006, 5.666], [2.009, 0.004, 5.666], [2.009, 4.006, 5.666], [1.935, 6.019, 7.062], [6.092, 6.019, 7.062], [1.992, 2.004, 7.093], [6.036, 2.004, 7.093], [4.013, 6.017, 8.422], [4.014, 2.002, 8.489], [8.028, 2.002, 8.489], [8.028, 6.017, 8.545], [4.015, 4.14, 9.89], [4.015, 7.891, 9.89], [8.029, 3.975, 9.943], [8.029, 0.029, 9.943], [4.014, 2.001, 11.396], [1.953, 4.011, 11.508], [6.076, 4.011, 11.508], [6.076, 8.022, 11.508], [1.953, 8.022, 11.507], [6.026, 6.016, 13.335], [2.0, 6.016, 13.335], [5.949, 2.002, 13.344], [2.078, 2.001, 13.343], [8.028, -0.01, 13.47], [8.028, 4.013, 13.47], [4.013, 7.965, 13.528], [4.013, 4.067, 13.527], [8.028, 2.002, 15.205], [4.013, 6.016, 15.266], [8.028, 6.016, 15.254], [6.028, 8.016, 15.309], [1.998, 8.016, 15.309], [6.028, 4.016, 15.309], [1.997, 4.016, 15.308], [4.012, 2.002, 15.338], [8.027, 8.024, 17.168], [8.027, 4.009, 17.168], [4.012, 8.016, 17.179], [4.012, 4.016, 17.179], [6.023, 6.016, 17.151], [6.026, 2.002, 17.166], [2.002, 6.016, 17.151], [1.998, 2.002, 17.166], [6.021, 8.022, 19.063], [6.021, 4.011, 19.063], [2.003, 8.021, 19.063], [2.003, 4.011, 19.063], [8.027, 6.016, 19.057], [8.026, 2.002, 19.048], [4.012, 6.017, 19.059], [4.012, 2.002, 19.061], [8.027, 8.024, 20.951], [8.026, 4.01, 20.951], [4.012, 8.026, 20.956], [4.012, 4.007, 20.956], [6.015, 6.017, 20.977], [6.025, 2.002, 20.97], [2.008, 6.017, 20.977], [1.998, 2.002, 20.969], [6.021, 8.027, 22.868], [6.021, 4.006, 22.868], [2.003, 8.027, 22.868], [2.003, 4.006, 22.868], [8.026, 6.017, 22.815], [8.026, 2.002, 22.817], [4.012, 6.017, 22.815], [4.012, 2.002, 22.816]]}}, {"contact_face": "(110)", "contact_strains_percent": [2.9, -3.0], "area_angstrom2": 64.5, "formula": "Al16As36Ga16Nb14Zn42", "electron_barrier_eV": 0.67, "hole_barrier_eV": 1.07, "interface_energy_J_per_m2": 1.18, "k_mesh": [6, 2, 1], "largest_force_eV_per_angstrom": 0.05, "relaxation_settled": true, "thickest_mixed_layer_angstrom": 0.0, "contact_atoms": 56, "contact_atoms_over_3.6_angstrom_from_the_semiconductors": 36, "structure_from_the_learned_potential": {"lattice_angstrom": [[4.015, 4.015, 0.0], [-8.029, 8.029, 0.0], [3.452, -3.525, 37.506]], "species": ["Nb", "Zn", "Nb", "Zn", "Zn", "Nb", "Zn", "Zn", "Zn", "Zn", "Zn", "Zn", "Zn", "Zn", "Nb", "Nb", "Zn", "Nb", "Zn", "Zn", "As", "As", "As", "As", "Al", "Al", "Al", "Al", "As", "As", "As", "As", "Ga", "Ga", "Ga", "Ga", "As", "As", "As", "As", "Al", "Al", "Al", "Al", "As", "As", "As", "As", "Ga", "Ga", "Ga", "Ga", "As", "As", "As", "As", "Al", "Al", "Al", "Al", "As", "As", "As", "As", "Ga", "Ga", "Ga", "Ga", "As", "As", "As", "As", "Al", "Al", "Al", "Al", "As", "As", "As", "As", "Ga", "Ga", "Ga", "Ga", "As", "As", "As", "As", "Zn", "Zn", "Nb", "Zn", "Nb", "Zn", "Zn", "Zn", "Zn", "Zn", "Zn", "Zn", "Zn", "Nb", "Nb", "Zn", "Nb", "Zn", "Zn", "Zn", "Zn", "Zn", "Zn", "Zn", "Zn", "Zn", "Zn", "Nb", "Nb", "Nb", "Zn", "Zn", "Zn", "Zn", "Zn", "Zn"], "cartesian_positions_angstrom": [[1.502, 2.584, -16.052], [-3.203, 3.244, -16.041], [-3.862, 7.912, -16.037], [-0.508, 0.567, -16.044], [-5.865, 5.911, -16.006], [-1.201, 5.237, -15.954], [-6.173, 8.22, -14.749], [-1.537, 7.644, -14.728], [-4.158, 10.232, -14.654], [-0.886, 2.855, -14.63], [1.181, 4.956, -14.607], [-3.567, 5.608, -14.555], [1.551, 2.562, -13.45], [-1.218, 5.311, -13.248], [-0.383, 0.508, -13.25], [-3.28, 3.31, -13.238], [-3.802, 7.8, -13.192], [-5.92, 5.933, -13.099], [-0.377, 2.907, -11.994], [-4.308, 10.062, -11.984], [-1.495, 7.707, -11.768], [-6.189, 8.277, -11.673], [1.939, 3.989, -11.267], [-2.223, 4.115, -11.057], [-5.956, 6.008, -10.299], [-1.999, 6.192, -9.844], [1.967, 5.995, -9.806], [-6.042, 9.994, -9.806], [-3.894, 9.997, -8.642], [-4.096, 6.097, -8.614], [-0.02, 1.97, -8.438], [-0.028, 6.036, -8.428], [-4.013, 8.048, -7.124], [-4.026, 4.091, -7.108], [-3.98, 11.967, -7.102], [-0.012, 4.008, -7.03], [-2.014, 8.037, -5.686], [-6.002, 8.03, -5.678], [2.033, 3.996, -5.68], [-2.034, 4.026, -5.664], [-2.007, 6.022, -4.256], [-2.007, 10.037, -4.256], [2.007, 2.007, -4.256], [2.007, 6.022, -4.256], [0.0, 6.022, -2.844], [-4.015, 6.022, -2.844], [-4.015, 10.037, -2.844], [0.0, 2.007, -2.844], [0.0, 8.029, -1.422], [-4.015, 8.029, -1.422], [0.0, 0.0, -1.422], [0.0, 4.015, -1.422], [-2.007, 8.029, 0.0], [-6.022, 8.029, 0.0], [2.007, 4.015, 0.0], [-2.007, 4.015, 0.0], [-2.007, 6.022, 1.411], [-2.007, 10.037, 1.411], [2.007, 2.007, 1.411], [2.007, 6.022, 1.411], [0.0, 6.022, 2.822], [-4.015, 6.022, 2.822], [-4.015, 10.037, 2.822], [0.0, 2.007, 2.822], [0.0, 8.029, 4.245], [-4.015, 8.029, 4.245], [0.0, 0.0, 4.245], [0.0, 4.015, 4.245], [-2.013, 8.02, 5.689], [-6.019, 8.028, 5.673], [2.01, 4.01, 5.674], [-2.005, 4.012, 5.675], [-1.989, 2.006, 7.071], [2.009, 2.002, 7.076], [-2.039, 10.04, 7.077], [-2.005, 6.006, 7.092], [-4.046, 5.997, 8.483], [0.037, 5.985, 8.503], [0.012, 2.004, 8.508], [-4.043, 10.093, 8.525], [-3.965, 8.036, 9.837], [0.016, 7.996, 9.896], [0.055, 3.984, 9.936], [3.943, 4.066, 9.975], [-2.01, 7.863, 11.258], [-5.998, 8.145, 11.32], [-1.974, 3.838, 11.324], [1.998, 4.142, 11.598], [-2.257, 9.93, 12.362], [-5.749, 9.911, 13.089], [-7.874, 7.942, 13.152], [-0.535, 4.612, 13.226], [-2.256, 2.255, 13.235], [-2.814, 7.088, 13.367], [-3.458, 9.465, 14.494], [-5.393, 7.356, 14.514], [0.012, 2.155, 14.543], [-2.872, 4.718, 14.564], [-0.59, 6.842, 14.576], [1.945, 4.046, 14.752], [-1.106, 9.081, 15.881], [-5.759, 9.712, 15.926], [-0.43, 4.42, 15.93], [-3.733, 11.75, 15.95], [-3.082, 7.077, 15.954], [-2.393, 2.397, 16.013], [-0.737, 6.75, 17.329], [-3.415, 9.426, 17.303], [1.915, 4.034, 17.375], [-2.765, 4.731, 17.332], [-5.43, 7.391, 17.318], [-0.06, 2.061, 17.33], [-3.095, 7.082, 18.707], [-5.752, 9.736, 18.729], [-0.406, 4.394, 18.705], [-1.097, 9.086, 18.713], [-3.754, 11.762, 18.709], [1.612, 6.394, 18.745], [-2.744, 4.745, 20.06], [-5.434, 7.417, 20.105], [-0.066, 2.043, 20.126], [-0.73, 6.742, 20.093], [-3.436, 9.431, 20.113], [1.929, 4.034, 20.09]]}, "structure_relaxed_in_r2scan": {"lattice_angstrom": [[4.015, 4.015, 0.0], [-8.029, 8.029, 0.0], [3.421, -3.503, 37.473]], "species": ["Nb", "Zn", "Nb", "Zn", "Zn", "Nb", "Zn", "Zn", "Zn", "Zn", "Zn", "Zn", "Zn", "Zn", "Nb", "Nb", "Zn", "Nb", "Zn", "Zn", "As", "As", "As", "As", "Al", "Al", "Al", "Al", "As", "As", "As", "As", "Ga", "Ga", "Ga", "Ga", "As", "As", "As", "As", "Al", "Al", "Al", "Al", "As", "As", "As", "As", "Ga", "Ga", "Ga", "Ga", "As", "As", "As", "As", "Al", "Al", "Al", "Al", "As", "As", "As", "As", "Ga", "Ga", "Ga", "Ga", "As", "As", "As", "As", "Al", "Al", "Al", "Al", "As", "As", "As", "As", "Ga", "Ga", "Ga", "Ga", "As", "As", "As", "As", "Zn", "Zn", "Nb", "Zn", "Nb", "Zn", "Zn", "Zn", "Zn", "Zn", "Zn", "Zn", "Zn", "Nb", "Nb", "Zn", "Nb", "Zn", "Zn", "Zn", "Zn", "Zn", "Zn", "Zn", "Zn", "Zn", "Zn", "Nb", "Nb", "Nb", "Zn", "Zn", "Zn", "Zn", "Zn", "Zn"], "cartesian_positions_angstrom": [[1.531, 2.547, -16.051], [-3.158, 3.219, -16.024], [-3.802, 7.905, -16.016], [-0.478, 0.533, -16.046], [-5.817, 5.895, -16.0], [-1.161, 5.225, -15.954], [-6.155, 8.181, -14.768], [-1.461, 7.637, -14.737], [-4.124, 10.23, -14.676], [-0.845, 2.835, -14.617], [1.214, 4.935, -14.608], [-3.522, 5.582, -14.541], [1.581, 2.533, -13.453], [-1.185, 5.261, -13.246], [-0.346, 0.491, -13.245], [-3.274, 3.262, -13.222], [-3.746, 7.744, -13.194], [-5.896, 5.905, -13.076], [-0.334, 2.876, -11.953], [-4.288, 10.044, -11.985], [-1.454, 7.71, -11.758], [-6.132, 8.263, -11.695], [1.942, 4.0, -11.257], [-2.191, 4.098, -11.046], [-6.047, 6.038, -10.27], [-2.001, 6.184, -9.856], [1.951, 5.982, -9.809], [-6.062, 9.976, -9.837], [-3.947, 10.015, -8.595], [-4.117, 6.1, -8.621], [-0.026, 1.975, -8.443], [-0.04, 6.047, -8.418], [-4.028, 8.04, -7.12], [-4.036, 4.101, -7.114], [-4.003, 11.988, -7.085], [-0.024, 4.01, -7.042], [-2.024, 8.038, -5.681], [-6.016, 8.032, -5.669], [2.011, 4.003, -5.667], [-2.042, 4.025, -5.662], [-2.007, 6.022, -4.256], [-2.007, 10.037, -4.256], [2.007, 2.007, -4.256], [2.007, 6.022, -4.256], [0.0, 6.022, -2.844], [-4.015, 6.022, -2.844], [-4.015, 10.037, -2.844], [0.0, 2.007, -2.844], [0.0, 8.029, -1.422], [-4.015, 8.029, -1.422], [0.0, 0.0, -1.422], [0.0, 4.015, -1.422], [-2.007, 8.029, 0.0], [-6.022, 8.029, 0.0], [2.007, 4.015, 0.0], [-2.007, 4.015, 0.0], [-2.007, 6.022, 1.411], [-2.007, 10.037, 1.411], [2.007, 2.007, 1.411], [2.007, 6.022, 1.411], [0.0, 6.022, 2.822], [-4.015, 6.022, 2.822], [-4.015, 10.037, 2.822], [0.0, 2.007, 2.822], [0.0, 8.029, 4.245], [-4.015, 8.029, 4.245], [0.0, 0.0, 4.245], [0.0, 4.015, 4.245], [-2.014, 8.024, 5.682], [-6.021, 8.023, 5.668], [2.007, 4.002, 5.662], [-2.003, 4.018, 5.663], [-2.001, 2.004, 7.059], [2.009, 1.996, 7.086], [-2.043, 10.04, 7.096], [-1.998, 6.01, 7.103], [-4.04, 5.992, 8.482], [0.048, 5.991, 8.495], [-0.005, 1.993, 8.488], [-4.054, 10.083, 8.543], [-3.948, 8.015, 9.856], [0.037, 7.998, 9.915], [0.095, 3.973, 9.924], [3.936, 4.075, 10.0], [-1.988, 7.854, 11.25], [-6.008, 8.166, 11.298], [-1.926, 3.922, 11.294], [1.962, 4.16, 11.638], [-2.352, 9.926, 12.298], [-5.714, 9.909, 13.096], [-7.851, 7.951, 13.161], [-0.477, 4.595, 13.261], [-2.266, 2.284, 13.158], [-2.828, 7.085, 13.35], [-3.45, 9.448, 14.49], [-5.404, 7.358, 14.521], [0.007, 2.167, 14.53], [-2.86, 4.695, 14.579], [-0.605, 6.812, 14.57], [1.954, 4.098, 14.755], [-1.116, 9.074, 15.83], [-5.761, 9.742, 15.904], [-0.416, 4.398, 15.974], [-3.736, 11.77, 15.933], [-3.084, 7.061, 15.927], [-2.391, 2.394, 15.967], [-0.738, 6.744, 17.315], [-3.412, 9.426, 17.274], [1.94, 4.051, 17.361], [-2.756, 4.724, 17.319], [-5.429, 7.407, 17.297], [-0.06, 2.054, 17.316], [-3.093, 7.085, 18.667], [-5.744, 9.74, 18.698], [-0.398, 4.395, 18.705], [-1.084, 9.091, 18.684], [-3.742, 11.757, 18.689], [1.616, 6.397, 18.713], [-2.736, 4.735, 20.044], [-5.425, 7.415, 20.087], [-0.058, 2.054, 20.1], [-0.732, 6.742, 20.064], [-3.43, 9.42, 20.085], [1.944, 4.043, 20.072]]}}, {"contact_face": "(111)", "contact_strains_percent": [2.9, -1.0], "area_angstrom2": 80.6, "formula": "Al20As44Ga20Nb18Zn54", "electron_barrier_eV": 0.82, "hole_barrier_eV": 0.92, "interface_energy_J_per_m2": 1.18, "rough_electron_barriers_at_the_semiconductors_upper_and_lower_faces_from_the_field_in_its_middle_eV": [0.88, 0.76], "k_mesh": [6, 2, 1], "largest_force_eV_per_angstrom": 0.138, "relaxation_settled": true, "thickest_mixed_layer_angstrom": 0.0, "contact_atoms": 72, "contact_atoms_over_3.6_angstrom_from_the_semiconductors": 48, "structure_from_the_learned_potential": {"lattice_angstrom": [[4.015, 4.015, 0.0], [-12.044, 8.029, 0.0], [-1.309, 1.364, 37.589]], "species": ["Zn", "Zn", "Zn", "Zn", "Zn", "Nb", "Zn", "Nb", "Zn", "Zn", "Zn", "Nb", "Nb", "Zn", "Zn", "Zn", "Zn", "Zn", "Zn", "Zn", "Nb", "Zn", "Nb", "Zn", "As", "As", "As", "As", "As", "Al", "Al", "Al", "Al", "Al", "As", "As", "As", "As", "As", "Ga", "Ga", "Ga", "Ga", "Ga", "As", "As", "As", "As", "As", "Al", "Al", "Al", "Al", "Al", "As", "As", "As", "As", "As", "Ga", "Ga", "Ga", "Ga", "Ga", "As", "As", "As", "As", "As", "Al", "Al", "Al", "Al", "Al", "As", "As", "As", "As", "As", "Ga", "Ga", "Ga", "Ga", "Ga", "As", "As", "As", "As", "As", "Al", "Al", "Al", "Al", "Al", "As", "As", "As", "As", "As", "Ga", "Ga", "Ga", "Ga", "Ga", "As", "As", "As", "As", "Zn", "Zn", "Zn", "Nb", "Nb", "Nb", "Zn", "Zn", "Zn", "Zn", "Zn", "Zn", "Nb", "Zn", "Zn", "Zn", "Zn", "Nb", "Nb", "Zn", "Zn", "Zn", "Zn", "Zn", "Zn", "Zn", "Zn", "Zn", "Zn", "Zn", "Nb", "Nb", "Nb", "Zn", "Zn", "Zn", "Zn", "Zn", "Zn", "Zn", "Zn", "Zn", "Nb", "Nb", "Nb", "Zn", "Zn", "Zn"], "cartesian_positions_angstrom": [[-7.542, 5.373, -15.734], [-6.215, 10.088, -15.726], [-5.572, 7.354, -15.694], [-0.19, 6.054, -15.6], [-4.907, 4.685, -15.646], [-8.196, 8.066, -15.667], [-8.901, 10.762, -15.591], [-2.894, 6.688, -15.61], [-2.197, 4.021, -15.548], [-10.88, 8.737, -15.568], [0.492, 3.39, -15.492], [-1.512, 1.368, -15.495], [-5.117, 8.897, -13.535], [-7.727, 9.659, -13.499], [-2.539, 8.334, -13.492], [-4.455, 6.244, -13.465], [-9.62, 7.521, -13.486], [-7.156, 6.887, -13.393], [-1.759, 5.655, -13.346], [0.781, 5.0, -13.322], [-3.81, 3.64, -13.313], [-1.023, 2.824, -13.278], [1.674, 2.227, -13.227], [3.67, 4.226, -13.15], [-2.188, 3.985, -11.346], [-10.476, 8.255, -11.36], [-5.882, 7.96, -11.361], [-5.571, 3.994, -11.317], [1.897, 3.973, -11.297], [-6.056, 10.131, -10.093], [-1.966, 6.019, -9.928], [-2.018, 1.996, -9.906], [-5.959, 5.976, -9.916], [1.957, 2.063, -9.806], [-8.056, 6.042, -8.624], [-7.996, 10.036, -8.559], [0.008, 5.998, -8.488], [-3.972, 6.043, -8.506], [-0.049, 2.009, -8.453], [-8.01, 8.019, -7.131], [-4.026, 8.066, -7.115], [-4.012, 4.025, -7.086], [-8.02, 12.022, -7.075], [-0.011, 4.019, -7.036], [-10.012, 8.026, -5.686], [-2.016, 8.043, -5.684], [-6.022, 8.031, -5.684], [2.016, 4.004, -5.66], [-2.021, 4.016, -5.65], [-6.022, 10.037, -4.256], [-2.007, 6.022, -4.256], [-6.022, 6.022, -4.256], [-10.037, 10.037, -4.256], [-2.007, 2.007, -4.256], [-8.029, 6.022, -2.844], [0.0, 6.022, -2.844], [-4.015, 6.022, -2.844], [-8.029, 10.037, -2.844], [0.0, 2.007, -2.844], [-8.029, 8.029, -1.422], [-4.015, 4.015, -1.422], [-4.015, 8.029, -1.422], [0.0, 0.0, -1.422], [0.0, 4.015, -1.422], [-10.037, 8.029, 0.0], [-2.007, 8.029, 0.0], [-6.022, 8.029, 0.0], [2.007, 4.015, 0.0], [-2.007, 4.015, 0.0], [-6.022, 10.037, 1.411], [-2.007, 6.022, 1.411], [-6.022, 6.022, 1.411], [-10.037, 10.037, 1.411], [-2.007, 2.007, 1.411], [-8.029, 6.022, 2.822], [0.0, 6.022, 2.822], [-4.015, 6.022, 2.822], [-8.029, 10.037, 2.822], [0.0, 2.007, 2.822], [-8.029, 8.029, 4.245], [-4.015, 4.015, 4.245], [-4.015, 8.029, 4.245], [0.0, 0.0, 4.245], [0.0, 4.015, 4.245], [-10.034, 8.023, 5.734], [-2.027, 8.073, 5.646], [-6.043, 8.086, 5.68], [2.026, 3.942, 5.672], [-1.988, 3.974, 5.642], [-2.012, 6.024, 6.947], [-1.906, 1.939, 7.017], [-6.121, 6.082, 7.044], [-9.959, 10.019, 7.192], [-6.104, 10.038, 7.194], [0.029, 6.043, 8.284], [-4.037, 5.998, 8.323], [0.037, 1.875, 8.537], [-8.081, 6.126, 8.559], [-8.033, 10.04, 8.81], [-0.112, 4.029, 9.614], [-3.905, 8.005, 9.688], [-3.985, 3.997, 9.717], [-8.289, 7.983, 10.303], [-11.834, 8.071, 10.331], [-2.012, 4.302, 11.108], [-1.928, 7.666, 11.15], [-5.854, 7.76, 11.146], [1.731, 4.186, 11.201], [-10.04, 7.966, 12.432], [1.284, 2.453, 12.917], [-5.344, 9.471, 12.98], [-0.673, 0.534, 13.032], [-7.379, 7.402, 13.03], [-2.035, 5.974, 13.07], [-7.95, 10.033, 13.045], [0.618, 5.41, 13.095], [-4.029, 3.997, 13.112], [-4.683, 6.541, 13.091], [-1.297, 3.159, 13.148], [-6.834, 4.746, 13.123], [-9.62, 9.46, 15.125], [1.753, 4.107, 15.257], [-0.907, 4.77, 15.302], [-6.235, 6.169, 15.274], [-6.896, 8.857, 15.251], [-2.95, 2.787, 15.333], [-4.25, 8.168, 15.288], [-8.948, 6.825, 15.255], [-0.239, 2.13, 15.313], [-1.594, 7.496, 15.334], [-3.577, 5.479, 15.347], [-7.598, 11.49, 15.306], [2.899, 2.986, 17.458], [-7.787, 5.681, 17.482], [-2.451, 4.329, 17.564], [-8.469, 8.378, 17.436], [-3.116, 7.017, 17.547], [-1.778, 1.656, 17.526], [-6.44, 10.363, 17.491], [-5.125, 5.007, 17.551], [0.221, 3.682, 17.552], [0.924, 1.007, 17.476], [-5.78, 7.684, 17.488], [-0.449, 6.341, 17.566], [-9.998, 7.908, 19.681], [-4.649, 6.528, 19.757], [0.698, 5.222, 19.808], [-5.306, 9.204, 19.705], [-3.969, 3.852, 19.802], [1.373, 2.538, 19.735], [-7.32, 7.213, 19.673], [-1.98, 5.864, 19.799], [-0.645, 0.536, 19.72], [-7.996, 9.896, 19.675], [-6.663, 4.523, 19.757], [-1.298, 3.204, 19.818]]}, "structure_relaxed_in_r2scan": {"lattice_angstrom": [[4.015, 4.015, 0.0], [-12.044, 8.029, 0.0], [-1.338, 1.4, 37.567]], "species": ["Zn", "Zn", "Zn", "Zn", "Zn", "Nb", "Zn", "Nb", "Zn", "Zn", "Zn", "Nb", "Nb", "Zn", "Zn", "Zn", "Zn", "Zn", "Zn", "Zn", "Nb", "Zn", "Nb", "Zn", "As", "As", "As", "As", "As", "Al", "Al", "Al", "Al", "Al", "As", "As", "As", "As", "As", "Ga", "Ga", "Ga", "Ga", "Ga", "As", "As", "As", "As", "As", "Al", "Al", "Al", "Al", "Al", "As", "As", "As", "As", "As", "Ga", "Ga", "Ga", "Ga", "Ga", "As", "As", "As", "As", "As", "Al", "Al", "Al", "Al", "Al", "As", "As", "As", "As", "As", "Ga", "Ga", "Ga", "Ga", "Ga", "As", "As", "As", "As", "As", "Al", "Al", "Al", "Al", "Al", "As", "As", "As", "As", "As", "Ga", "Ga", "Ga", "Ga", "Ga", "As", "As", "As", "As", "Zn", "Zn", "Zn", "Nb", "Nb", "Nb", "Zn", "Zn", "Zn", "Zn", "Zn", "Zn", "Nb", "Zn", "Zn", "Zn", "Zn", "Nb", "Nb", "Zn", "Zn", "Zn", "Zn", "Zn", "Zn", "Zn", "Zn", "Zn", "Zn", "Zn", "Nb", "Nb", "Nb", "Zn", "Zn", "Zn", "Zn", "Zn", "Zn", "Zn", "Zn", "Zn", "Nb", "Nb", "Nb", "Zn", "Zn", "Zn"], "cartesian_positions_angstrom": [[-7.584, 5.372, -15.654], [-6.194, 10.063, -15.68], [-5.584, 7.4, -15.643], [-0.195, 6.081, -15.583], [-4.925, 4.689, -15.594], [-8.227, 8.084, -15.674], [-8.927, 10.773, -15.594], [-2.897, 6.697, -15.61], [-2.24, 4.034, -15.529], [-10.893, 8.738, -15.554], [0.487, 3.404, -15.503], [-1.507, 1.384, -15.486], [-5.157, 8.934, -13.371], [-7.75, 9.69, -13.548], [-2.548, 8.359, -13.46], [-4.497, 6.282, -13.483], [-9.658, 7.583, -13.492], [-7.178, 6.919, -13.392], [-1.753, 5.664, -13.37], [0.799, 4.994, -13.346], [-3.843, 3.661, -13.205], [-1.026, 2.874, -13.31], [1.665, 2.255, -13.23], [3.657, 4.27, -13.158], [-2.083, 4.002, -11.345], [-10.482, 8.226, -11.324], [-5.941, 7.905, -11.282], [-5.604, 3.993, -11.278], [1.915, 3.973, -11.294], [-6.037, 10.114, -10.088], [-1.962, 6.011, -9.918], [-2.008, 1.995, -9.93], [-5.992, 5.933, -9.859], [1.995, 2.055, -9.835], [-8.074, 6.02, -8.571], [-7.981, 10.021, -8.544], [0.022, 6.0, -8.484], [-3.976, 6.03, -8.484], [-0.03, 2.009, -8.472], [-8.017, 8.013, -7.12], [-4.028, 8.048, -7.094], [-4.003, 4.013, -7.083], [-8.022, 12.022, -7.091], [-0.004, 4.007, -7.055], [-10.022, 8.028, -5.681], [-2.011, 8.038, -5.677], [-6.028, 8.026, -5.672], [2.016, 4.007, -5.663], [-2.011, 4.015, -5.652], [-6.022, 10.037, -4.256], [-2.007, 6.022, -4.256], [-6.022, 6.022, -4.256], [-10.037, 10.037, -4.256], [-2.007, 2.007, -4.256], [-8.029, 6.022, -2.844], [0.0, 6.022, -2.844], [-4.015, 6.022, -2.844], [-8.029, 10.037, -2.844], [0.0, 2.007, -2.844], [-8.029, 8.029, -1.422], [-4.015, 4.015, -1.422], [-4.015, 8.029, -1.422], [0.0, 0.0, -1.422], [0.0, 4.015, -1.422], [-10.037, 8.029, 0.0], [-2.007, 8.029, 0.0], [-6.022, 8.029, 0.0], [2.007, 4.015, 0.0], [-2.007, 4.015, 0.0], [-6.022, 10.037, 1.411], [-2.007, 6.022, 1.411], [-6.022, 6.022, 1.411], [-10.037, 10.037, 1.411], [-2.007, 2.007, 1.411], [-8.029, 6.022, 2.822], [0.0, 6.022, 2.822], [-4.015, 6.022, 2.822], [-8.029, 10.037, 2.822], [0.0, 2.007, 2.822], [-8.029, 8.029, 4.245], [-4.015, 4.015, 4.245], [-4.015, 8.029, 4.245], [0.0, 0.0, 4.245], [0.0, 4.015, 4.245], [-10.031, 8.016, 5.718], [-2.021, 8.075, 5.644], [-6.037, 8.081, 5.672], [2.021, 3.943, 5.663], [-1.991, 3.978, 5.638], [-2.006, 6.026, 6.96], [-1.907, 1.942, 7.019], [-6.104, 6.08, 7.058], [-9.962, 10.018, 7.182], [-6.097, 10.03, 7.192], [0.034, 6.04, 8.288], [-4.022, 6.018, 8.344], [0.04, 1.849, 8.522], [-8.071, 6.135, 8.545], [-8.033, 10.036, 8.787], [-0.1, 4.004, 9.593], [-3.904, 8.035, 9.711], [-3.958, 4.004, 9.725], [-8.314, 7.982, 10.289], [-11.816, 8.053, 10.328], [-1.979, 4.23, 11.092], [-1.906, 7.684, 11.13], [-5.887, 7.785, 11.115], [1.756, 4.149, 11.158], [-10.038, 7.956, 12.436], [1.293, 2.453, 12.936], [-5.338, 9.453, 12.978], [-0.685, 0.556, 13.012], [-7.379, 7.379, 13.02], [-2.044, 5.968, 13.001], [-7.962, 10.036, 13.074], [0.61, 5.351, 13.088], [-4.029, 3.989, 13.109], [-4.704, 6.531, 13.096], [-1.293, 3.184, 13.154], [-6.817, 4.725, 13.124], [-9.601, 9.464, 15.158], [1.759, 4.104, 15.246], [-0.931, 4.776, 15.271], [-6.258, 6.164, 15.273], [-6.892, 8.847, 15.25], [-2.948, 2.766, 15.31], [-4.25, 8.159, 15.277], [-8.943, 6.835, 15.25], [-0.238, 2.126, 15.303], [-1.597, 7.473, 15.31], [-3.574, 5.472, 15.333], [-7.613, 11.532, 15.295], [2.88, 3.021, 17.472], [-7.799, 5.692, 17.491], [-2.459, 4.345, 17.549], [-8.483, 8.384, 17.456], [-3.133, 7.029, 17.54], [-1.792, 1.669, 17.519], [-6.468, 10.376, 17.469], [-5.14, 5.016, 17.534], [0.21, 3.692, 17.52], [0.902, 1.017, 17.482], [-5.801, 7.695, 17.501], [-0.464, 6.354, 17.547], [-10.038, 7.92, 19.692], [-4.687, 6.554, 19.752], [0.671, 5.249, 19.772], [-5.353, 9.248, 19.713], [-3.996, 3.881, 19.783], [1.33, 2.578, 19.721], [-7.36, 7.246, 19.707], [-2.009, 5.897, 19.79], [-0.665, 0.56, 19.738], [-8.029, 9.925, 19.672], [-6.688, 4.564, 19.746], [-1.332, 3.233, 19.786]]}}, {"contact_face": "(100)", "contact_strains_percent": [2.9, 2.9], "area_angstrom2": 80.6, "formula": "Al20As45Ga21Nb15Zn56", "electron_barrier_eV": 0.99, "hole_barrier_eV": 0.75, "interface_energy_J_per_m2": 1.14, "k_mesh": [4, 4, 1], "largest_force_eV_per_angstrom": 0.053, "relaxation_settled": true, "thickest_mixed_layer_angstrom": 0.0, "contact_atoms": 71, "contact_atoms_over_3.6_angstrom_from_the_semiconductors": 47, "structure_from_the_learned_potential": {"lattice_angstrom": [[4.015, 8.029, 0.0], [-8.029, 4.015, 0.0], [-3.139, -2.734, 38.11]], "species": ["Nb", "Nb", "Nb", "Zn", "Zn", "Nb", "Zn", "Zn", "Nb", "Zn", "Zn", "Zn", "Zn", "Zn", "Zn", "Zn", "Zn", "Zn", "Zn", "Zn", "Ga", "As", "As", "As", "As", "As", "Al", "Al", "Al", "Al", "Al", "As", "As", "As", "As", "As", "Ga", "Ga", "Ga", "Ga", "Ga", "As", "As", "As", "As", "As", "Al", "Al", "Al", "Al", "Al", "As", "As", "As", "As", "As", "Ga", "Ga", "Ga", "Ga", "Ga", "As", "As", "As", "As", "As", "Al", "Al", "Al", "Al", "Al", "As", "As", "As", "As", "As", "Ga", "Ga", "Ga", "Ga", "Ga", "As", "As", "As", "As", "As", "Al", "Al", "Al", "Al", "Al", "As", "As", "As", "As", "As", "Ga", "Ga", "Ga", "Ga", "Ga", "As", "As", "As", "As", "As", "Zn", "Zn", "Zn", "Zn", "Zn", "Zn", "Zn", "Zn", "Zn", "Zn", "Zn", "Zn", "Zn", "Zn", "Nb", "Nb", "Zn", "Zn", "Nb", "Nb", "Nb", "Zn", "Zn", "Zn", "Zn", "Zn", "Zn", "Zn", "Zn", "Zn", "Zn", "Zn", "Zn", "Zn", "Zn", "Zn", "Nb", "Nb", "Nb", "Nb", "Nb", "Zn", "Zn", "Zn", "Zn", "Zn", "Zn", "Zn", "Zn", "Zn", "Zn"], "cartesian_positions_angstrom": [[-5.018, 5.843, -15.358], [0.474, 5.091, -15.355], [-2.743, 2.658, -15.333], [-4.727, 8.611, -15.329], [0.11, 2.265, -15.287], [-1.914, 8.197, -15.257], [0.94, 7.864, -15.283], [-5.493, 3.019, -15.199], [-4.269, 11.422, -15.186], [-2.31, 5.423, -15.197], [-6.509, 4.852, -13.544], [-1.594, 1.219, -13.504], [1.638, 3.457, -13.501], [-3.169, 9.66, -13.44], [-0.196, 9.456, -13.419], [2.042, 6.062, -13.419], [-0.988, 3.913, -13.415], [-0.538, 6.583, -13.397], [-3.772, 6.996, -13.244], [-3.924, 4.223, -13.192], [-4.169, 11.618, -12.266], [-1.895, 8.055, -11.773], [-2.203, 4.071, -11.347], [-5.606, 7.985, -11.296], [1.712, 8.052, -11.246], [-5.945, 4.006, -11.24], [-2.014, 6.064, -9.995], [-1.989, 9.957, -9.974], [2.018, 5.959, -9.931], [-2.059, 2.082, -9.899], [-6.0, 6.064, -9.872], [-0.016, 6.029, -8.55], [-3.99, 10.017, -8.535], [-0.018, 2.032, -8.528], [-3.976, 6.052, -8.498], [-0.033, 10.02, -8.491], [-8.01, 4.022, -7.119], [-0.023, 4.024, -7.095], [-4.016, 4.029, -7.09], [0.01, 8.014, -7.082], [-4.011, 8.039, -7.069], [-6.022, 4.022, -5.671], [1.996, 4.021, -5.673], [2.026, 8.023, -5.679], [-2.015, 4.011, -5.663], [-1.998, 8.028, -5.659], [-2.007, 10.037, -4.256], [-6.022, 6.022, -4.256], [2.007, 6.022, -4.256], [-2.007, 2.007, -4.256], [-2.007, 6.022, -4.256], [0.0, 10.037, -2.844], [-4.015, 6.022, -2.844], [-4.015, 10.037, -2.844], [0.0, 2.007, -2.844], [0.0, 6.022, -2.844], [-4.015, 4.015, -1.422], [-4.015, 8.029, -1.422], [0.0, 0.0, -1.422], [0.0, 4.015, -1.422], [0.0, 8.029, -1.422], [-6.022, 4.015, 0.0], [2.007, 4.015, 0.0], [2.007, 8.029, 0.0], [-2.007, 4.015, 0.0], [-2.007, 8.029, 0.0], [-2.007, 10.037, 1.411], [-6.022, 6.022, 1.411], [2.007, 6.022, 1.411], [-2.007, 2.007, 1.411], [-2.007, 6.022, 1.411], [0.0, 10.037, 2.822], [-4.015, 6.022, 2.822], [-4.015, 10.037, 2.822], [0.0, 2.007, 2.822], [0.0, 6.022, 2.822], [-4.015, 4.015, 4.245], [-4.015, 8.029, 4.245], [0.0, 0.0, 4.245], [0.0, 4.015, 4.245], [0.0, 8.029, 4.245], [-6.015, 4.021, 5.68], [2.002, 4.017, 5.669], [2.017, 8.031, 5.675], [-2.015, 3.998, 5.685], [-2.009, 8.017, 5.665], [-1.997, 10.026, 7.061], [2.014, 6.023, 7.073], [-2.028, 6.012, 7.076], [-6.019, 6.038, 7.088], [-2.003, 1.991, 7.109], [-0.018, 6.047, 8.465], [-3.991, 9.99, 8.468], [0.017, 2.018, 8.514], [-0.02, 10.012, 8.522], [-4.017, 6.018, 8.54], [-3.989, 12.01, 9.864], [0.051, 4.061, 9.894], [-0.038, 8.003, 9.956], [-4.055, 8.023, 9.965], [-4.085, 3.993, 9.953], [2.014, 7.946, 11.268], [-1.975, 4.356, 11.276], [-6.094, 3.578, 11.316], [2.027, 4.202, 11.376], [-1.958, 7.943, 11.84], [-2.46, 2.179, 12.173], [2.179, 5.995, 13.139], [-3.054, 9.81, 13.242], [-0.609, 6.209, 13.379], [-3.48, 6.555, 13.385], [-6.151, 6.998, 13.414], [-3.942, 3.947, 13.443], [-0.327, 9.223, 13.458], [-6.61, 4.395, 13.492], [-0.885, 3.605, 13.494], [2.75, 8.59, 13.558], [-4.643, 8.349, 15.169], [0.972, 7.505, 15.207], [0.216, 1.918, 15.259], [-1.867, 7.943, 15.235], [-2.66, 2.28, 15.258], [-2.199, 5.103, 15.294], [-5.474, 2.731, 15.328], [0.617, 4.762, 15.312], [-4.234, 11.06, 15.344], [-4.976, 5.554, 15.351], [-3.805, 3.895, 17.174], [-6.234, 7.14, 17.185], [-0.618, 6.352, 17.156], [-3.013, 9.495, 17.191], [2.597, 8.739, 17.164], [-6.642, 4.319, 17.186], [-1.014, 3.498, 17.156], [-3.39, 6.75, 17.182], [2.186, 5.917, 17.202], [-0.224, 9.104, 17.157], [-1.413, 10.732, 19.034], [0.191, 1.912, 19.054], [-2.214, 5.113, 19.054], [-4.632, 8.328, 19.068], [0.991, 7.523, 19.06], [-5.022, 5.531, 19.033], [0.583, 4.717, 19.051], [-1.813, 7.903, 19.078], [-4.232, 11.138, 19.055], [-2.621, 2.308, 19.052], [-3.844, 3.943, 20.91], [-6.219, 7.124, 20.959], [-0.591, 6.301, 20.966], [-3.02, 9.525, 20.899], [2.598, 8.734, 20.913], [-6.6, 4.325, 20.906], [-0.988, 3.53, 20.942], [-3.457, 6.705, 20.95], [2.181, 5.904, 20.955], [-0.219, 9.131, 20.911]]}, "structure_relaxed_in_r2scan": {"lattice_angstrom": [[4.015, 8.029, 0.0], [-8.029, 4.015, 0.0], [-3.139, -2.743, 38.144]], "species": ["Nb", "Nb", "Nb", "Zn", "Zn", "Nb", "Zn", "Zn", "Nb", "Zn", "Zn", "Zn", "Zn", "Zn", "Zn", "Zn", "Zn", "Zn", "Zn", "Zn", "Ga", "As", "As", "As", "As", "As", "Al", "Al", "Al", "Al", "Al", "As", "As", "As", "As", "As", "Ga", "Ga", "Ga", "Ga", "Ga", "As", "As", "As", "As", "As", "Al", "Al", "Al", "Al", "Al", "As", "As", "As", "As", "As", "Ga", "Ga", "Ga", "Ga", "Ga", "As", "As", "As", "As", "As", "Al", "Al", "Al", "Al", "Al", "As", "As", "As", "As", "As", "Ga", "Ga", "Ga", "Ga", "Ga", "As", "As", "As", "As", "As", "Al", "Al", "Al", "Al", "Al", "As", "As", "As", "As", "As", "Ga", "Ga", "Ga", "Ga", "Ga", "As", "As", "As", "As", "As", "Zn", "Zn", "Zn", "Zn", "Zn", "Zn", "Zn", "Zn", "Zn", "Zn", "Zn", "Zn", "Zn", "Zn", "Nb", "Nb", "Zn", "Zn", "Nb", "Nb", "Nb", "Zn", "Zn", "Zn", "Zn", "Zn", "Zn", "Zn", "Zn", "Zn", "Zn", "Zn", "Zn", "Zn", "Zn", "Zn", "Nb", "Nb", "Nb", "Nb", "Nb", "Zn", "Zn", "Zn", "Zn", "Zn", "Zn", "Zn", "Zn", "Zn", "Zn"], "cartesian_positions_angstrom": [[-5.016, 5.86, -15.341], [0.474, 5.09, -15.35], [-2.739, 2.65, -15.314], [-4.727, 8.621, -15.34], [0.101, 2.254, -15.318], [-1.919, 8.198, -15.214], [0.927, 7.864, -15.307], [-5.494, 3.014, -15.203], [-4.273, 11.412, -15.161], [-2.312, 5.43, -15.231], [-6.514, 4.842, -13.534], [-1.6, 1.187, -13.483], [1.614, 3.45, -13.505], [-3.204, 9.646, -13.398], [-0.167, 9.487, -13.379], [2.027, 6.07, -13.394], [-0.984, 3.905, -13.394], [-0.524, 6.551, -13.368], [-3.834, 6.979, -13.165], [-3.96, 4.213, -13.15], [-4.147, 11.62, -12.224], [-1.874, 8.073, -11.814], [-2.194, 4.047, -11.339], [-5.665, 7.967, -11.295], [1.708, 8.034, -11.244], [-5.914, 4.023, -11.223], [-2.017, 6.032, -10.001], [-1.984, 9.969, -9.993], [2.025, 5.945, -9.923], [-2.058, 2.067, -9.901], [-5.991, 6.06, -9.86], [-0.017, 6.038, -8.548], [-3.981, 10.006, -8.535], [-0.018, 2.027, -8.525], [-3.971, 6.055, -8.484], [-0.032, 10.016, -8.49], [-8.008, 4.014, -7.124], [-0.027, 4.025, -7.103], [-4.014, 4.023, -7.091], [0.009, 8.016, -7.08], [-4.006, 8.039, -7.062], [-6.022, 4.024, -5.674], [1.993, 4.022, -5.677], [2.028, 8.022, -5.682], [-2.014, 4.009, -5.665], [-1.996, 8.029, -5.655], [-2.007, 10.037, -4.256], [-6.022, 6.022, -4.256], [2.007, 6.022, -4.256], [-2.007, 2.007, -4.256], [-2.007, 6.022, -4.256], [0.0, 10.037, -2.844], [-4.015, 6.022, -2.844], [-4.015, 10.037, -2.844], [0.0, 2.007, -2.844], [0.0, 6.022, -2.844], [-4.015, 4.015, -1.422], [-4.015, 8.029, -1.422], [0.0, 0.0, -1.422], [0.0, 4.015, -1.422], [0.0, 8.029, -1.422], [-6.022, 4.015, 0.0], [2.007, 4.015, 0.0], [2.007, 8.029, 0.0], [-2.007, 4.015, 0.0], [-2.007, 8.029, 0.0], [-2.007, 10.037, 1.411], [-6.022, 6.022, 1.411], [2.007, 6.022, 1.411], [-2.007, 2.007, 1.411], [-2.007, 6.022, 1.411], [0.0, 10.037, 2.822], [-4.015, 6.022, 2.822], [-4.015, 10.037, 2.822], [0.0, 2.007, 2.822], [0.0, 6.022, 2.822], [-4.015, 4.015, 4.245], [-4.015, 8.029, 4.245], [0.0, 0.0, 4.245], [0.0, 4.015, 4.245], [0.0, 8.029, 4.245], [-6.017, 4.026, 5.672], [1.999, 4.017, 5.661], [2.017, 8.034, 5.668], [-2.016, 3.996, 5.678], [-2.008, 8.017, 5.653], [-1.999, 10.026, 7.054], [2.009, 6.024, 7.072], [-2.026, 6.014, 7.073], [-6.022, 6.041, 7.093], [-2.009, 1.99, 7.115], [-0.021, 6.052, 8.467], [-3.991, 9.989, 8.456], [0.012, 2.025, 8.516], [-0.032, 10.009, 8.52], [-4.01, 6.014, 8.531], [-4.008, 12.004, 9.853], [0.035, 4.07, 9.903], [-0.035, 8.008, 9.973], [-4.097, 8.025, 9.953], [-4.095, 3.984, 9.953], [2.02, 7.95, 11.249], [-1.99, 4.386, 11.277], [-6.119, 3.645, 11.302], [2.006, 4.206, 11.374], [-1.952, 7.937, 11.879], [-2.445, 2.181, 12.132], [2.187, 6.024, 13.115], [-3.06, 9.859, 13.171], [-0.589, 6.171, 13.331], [-3.517, 6.531, 13.34], [-6.168, 6.982, 13.391], [-3.926, 3.952, 13.427], [-0.32, 9.243, 13.427], [-6.612, 4.406, 13.496], [-0.892, 3.598, 13.482], [2.747, 8.596, 13.548], [-4.634, 8.344, 15.195], [0.972, 7.504, 15.203], [0.208, 1.916, 15.294], [-1.86, 7.94, 15.172], [-2.663, 2.282, 15.235], [-2.199, 5.109, 15.314], [-5.467, 2.726, 15.33], [0.607, 4.757, 15.295], [-4.217, 11.053, 15.328], [-4.976, 5.552, 15.342], [-3.804, 3.893, 17.179], [-6.24, 7.136, 17.189], [-0.61, 6.353, 17.161], [-3.006, 9.489, 17.185], [2.591, 8.724, 17.162], [-6.636, 4.322, 17.191], [-1.018, 3.497, 17.164], [-3.389, 6.756, 17.176], [2.192, 5.916, 17.197], [-0.223, 9.092, 17.156], [-1.416, 10.73, 19.055], [0.192, 1.905, 19.065], [-2.211, 5.111, 19.067], [-4.628, 8.329, 19.074], [0.995, 7.516, 19.076], [-5.014, 5.53, 19.053], [0.593, 4.713, 19.067], [-1.813, 7.908, 19.093], [-4.225, 11.132, 19.065], [-2.623, 2.306, 19.063], [-3.846, 3.936, 20.943], [-6.211, 7.122, 20.986], [-0.594, 6.292, 20.987], [-3.026, 9.521, 20.94], [2.592, 8.724, 20.934], [-6.603, 4.325, 20.941], [-0.99, 3.531, 20.966], [-3.46, 6.711, 20.982], [2.194, 5.896, 20.981], [-0.219, 9.12, 20.94]]}}], "notes_on_the_results": {"notes": ["in cells 1, 2, 3 and 4 the two interfaces together are rich in the semiconductor's anions, as the search could choose among a face's endings and add atoms; a real contact with fewer to draw on could have another barrier", "the search could add or remove atoms at the chemical potentials given, as if from a reservoir, and the interface energy includes what that gained; had the two crystals been their only source, with pure elements left over or the alloy's proportions shifted, the same cells would give 1.34 J/m², or less if those elements reacted in turn", "along (001) this ordered alloy is a stack of pure planes, and the search tried only three of each face's four endings, so which parent compound's layer meets the contact, and a surplus of up to a plane, may come from that limit or from only a slight preference"]}, "run_times": ["structure search with the learned potential PET-MAD, 4 runs (124 to 157 atoms): 753 to 1,124 s each on 16 vCPUs (AMD EPYC).", "r²SCAN relaxation in our DFT code, 4 runs (124 to 157 atoms): 129 to 303 s each on 16 vCPUs (AMD EPYC).", "r²SCAN single point in our DFT code (129 atoms): 672 s on 16 vCPUs (AMD EPYC).", "r²SCAN single point in our DFT code (124 atoms): 149 s on 16 vCPUs (AMD EPYC).", "r²SCAN single point in our DFT code, 2 runs (156 to 157 atoms): 178 to 199 s each on 60 vCPUs (AMD EPYC)."]}